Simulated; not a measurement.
{"formula": "Sr2TiVO6", "space_group": "C2/m", "property": "electric field gradients and quadrupole couplings", "method": {"name": "r²SCAN+U (U = 1.4 eV on Ti and 1 eV on V)", "program": "dft", "known_error": "In our tests on 74 crystals, none a known magnet or with a U, 83 quadrupole couplings lay typically 10% from the measured ones, but small ones can be far off, and in four salts with nearly degenerate d orbitals Fe's Mössbauer splittings were mostly 1.6 to 3 times too large."}, "notes": ["The gradients are for atoms at rest. Vzz is the tensor's principal value of largest size. A coupling is the size of eQVzz/h, for the isotope's tabulated quadrupole moment Q (Stone, IAEA, INDC(NDS)-0833, 2021). A site's number counts its element's sites in the structure's order.", "The gradients are those of the magnetic state, whose order, uneven filling of the orbitals or slight distortion can give a site a gradient or an asymmetry that the structure's symmetry forbids. Where it makes a site's atoms differ, the largest is given. An NQR line leaves out the hyperfine field of that order, which would split it.", "The remaining notes are on the crystal's structure and ground state.", "r²SCAN+U can choose the wrong magnetic order, or give one to a crystal that really has none.", "A U can give moments to a compound with one d electron that really has none, as it does the metal SrVO₃, and VO₂, whose ions really pair.", "With a U, an order of the d orbitals can distort a crystal far more than it really does."], "caution": "The crystal's structure or ground state is in some doubt; see the notes after the results.", "structure": {"cell": {"a": 9.515, "b": 5.499, "c": 5.451, "beta": 124.85}, "sites": [["Sr", "4i", 0.2503, 0, 0.7503], ["Ti", "2a", 0, 0, 0], ["V", "2d", 0, 0.5, 0.5], ["O", "4i", 0.2493, 0, 0.2552], ["O", "8j", 0.0031, 0.2519, 0.749]], "relaxed_in": "r²SCAN+U (U = 1.4 eV on Ti and 1 eV on V)", "starting_structure": "a calculated one from the Alexandria database"}, "values": {"sites": {"Sr": {"Vzz_1e21_V_per_m2": -0.96, "asymmetry": 0.27, "isotope": "87Sr", "quadrupole_coupling_size_MHz": 7.09, "highest_NQR_line_MHz": 1.18}, "Ti": {"Vzz_1e21_V_per_m2": -1.18, "asymmetry": 0.25, "isotope": "49Ti", "quadrupole_coupling_size_MHz": 7.03, "highest_NQR_line_MHz": 1.5}, "V": {"Vzz_1e21_V_per_m2": 9.0, "asymmetry": 0.44, "Vzz_axis": "along b", "isotope": "51V", "quadrupole_coupling_size_MHz": 11.3, "highest_NQR_line_MHz": 2.38}, "O1": {"Vzz_1e21_V_per_m2": 3.41, "asymmetry": 0.58, "isotope": "17O", "quadrupole_coupling_size_MHz": 2.11, "highest_NQR_line_MHz": 0.599}, "O2": {"Vzz_1e21_V_per_m2": 3.09, "asymmetry": 0.38, "isotope": "17O", "quadrupole_coupling_size_MHz": 1.91, "highest_NQR_line_MHz": 0.559}}}, "ground_state": {"method": "r²SCAN+U", "program": "dft", "energy_above_hull_meV_per_atom": 9, "magnetic_order": "antiferromagnetic"}, "notes_on_the_results": {"notes": ["By Löwdin's projections, V's d orbitals hold 3.15 electrons, and dxy + dx²−y² − (dxz + dyz)/2 − dz² is +0.60, with z along the axis of Vzz. These counts move charge from anions to cations, so they compare only between sites with like neighbours, and to about 0.03 electron. A positive imbalance makes Vzz more positive, but uneven p orbitals, which aren't counted, often outweigh it.", "The remaining notes are on the crystal's structure and ground state.", "The crystal's structure is within 0.1 Å of space group Fm-3m.", "The crystal's relaxation began in space group Fm-3m with 10 atoms in the primitive cell, and didn't keep that symmetry.", "The electrons with a U may settle in several states, and this is the lowest that a search found in this cell."]}, "run_times": {"this_property": ["r²SCAN+U single point with electric field gradients (20 atoms, 256 k-points, spin-polarised): 47 s on 16 vCPUs (AMD EPYC).", "r²SCAN+U single point (20 atoms, 256 k-points, spin-polarised): 54 s on 16 vCPUs (AMD EPYC).", "Together these used 27 vCPU-minutes."]}}